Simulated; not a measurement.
{"formula": "MnSO4·4H2O", "space_group": "P2_1/c", "property": "effective masses", "method": {"name": "r²SCAN+U+rVV10 without spin–orbit coupling or phonons, as the bare bands' conductivity masses, averaged over each edge's carriers at 300 K", "program": "The DFT code and BoltzTraP2 26.3.1", "known_error": "We have no test on magnets or on crystals of molecules or on bands as narrow as its holes', whose masses depend strongly on the functional and the U, and whose real carriers often hop as small polarons."}, "notes": ["A carrier's mass is the harmonic mean over directions.", "The distance to the next band is the least at one k-point, among the states within 0.1 eV of the edge.", "The moments are held in their order, which a real crystal may have lost at 300 K. Another order, even of nearly the same energy, can halve or double a heavy mass.", "Values are capped at 50 mₑ. A heavier mass is only rough, and the interpolation's noise can make it far too light.", "These masses can depend strongly on the U, and with the same U two codes differed by a quarter in one of our tests. Real carriers in such a crystal may hop as small polarons, which are left out.", "Coordinates of k are in the reciprocal axes of the conventional cell.", "The remaining notes are on the crystal's structure and ground state.", "In our tests on oxides of divalent Mn or Ni, the gap in r²SCAN with a U was mostly too narrow, by up to 1.8 eV.", "r²SCAN+U+rVV10 can choose the wrong magnetic order, or give one to a crystal that really has none."], "caution": "The crystal's structure or ground state is in some doubt; see the notes after the results.", "structure": {"cell": {"a": 5.823, "b": 13.711, "c": 9.819, "beta": 125.92}, "sites": [["Mn", "4e", 0.1517, 0.103, 0.2161], ["H", "4e", -0.0429, 0.235, 0.7845], ["H", "4e", 0.0979, 0.0872, 0.4792], ["H", "4e", 0.1311, 0.1902, 0.7235], ["H", "4e", 0.1346, 0.5197, 0.1674], ["H", "4e", 0.4202, 0.1034, 0.0499], ["H", "4e", 0.3577, 0.597, 0.9399], ["H", "4e", 0.33, 0.6833, 0.0348], ["H", "4e", 0.4791, 0.1976, 0.1549], ["S", "4e", 0.3833, 0.6094, 0.6779], ["O", "4e", 0.0171, 0.5774, 0.1422], ["O", "4e", 0.0241, 0.2479, 0.7156], ["O", "4e", 0.2464, 0.5523, 0.7411], ["O", "4e", 0.2788, 0.5743, 0.5079], ["O", "4e", 0.3187, 0.7136, 0.675], ["O", "4e", 0.3039, 0.0943, 0.7077], ["O", "4e", 0.3342, 0.1488, 0.0835], ["O", "4e", 0.4285, 0.6224, 0.0512]], "relaxed_in": "r²SCAN+U+rVV10 (U = 1.7 eV on Mn)", "starting_structure": "a measured one from the Crystallography Open Database"}, "values": {"electron_mass_mₑ": 0.51, "electron_masses_by_direction_mₑ": {"at 3° from c": 0.5, "across that direction": 0.51}, "electron_density_of_states_mass_mₑ": 0.51, "effective_density_of_conduction_states_at_300_K_per_cm3": 9e+18, "conduction_bottom_at": "Γ", "distance_to_the_next_conduction_band_of_its_spin_eV": 0.69, "hole_mass_mₑ": 15, "hole_masses_by_direction_mₑ": {"at 16° from the normal to the ab plane": 8.7, "at 16° from a": 12, "along b": "over 50"}, "hole_density_of_states_mass_mₑ": 12, "effective_density_of_valence_states_at_300_K_per_cm3": 1e+21, "valence_top_at": "zone-boundary point k = (0, 0.5, 0)", "distance_to_the_next_valence_band_of_its_spin_eV": 0.0}, "ground_state": {"method": "r²SCAN+U+rVV10", "program": "dft", "energy_above_hull_meV_per_atom": 1, "magnetic_order": "antiferromagnetic", "kind_of_order_is_decided_in_this_method": false}, "notes_on_the_results": {"notes": ["The valence band comes within 0.02 eV of its top at Γ too.", "Holes, whose edge lies at the zone-boundary point k = (0, 0.5, 0): 8.65 mₑ at 16° from the normal to the ab plane, 11.6 at 16° from a and 260 along b, with a harmonic mean of 14.6. Their band comes within 0.02 eV of that edge at Γ, where the gap counts as direct. Their density-of-states mass, with all bands and valleys, is 12.0 mₑ. Two bands of one spin meet at the edge, to within 5 meV.", "The remaining notes are on the crystal's structure and ground state.", "The magnetic order is undecided, since the lowest states are too close to rank with confidence.", "The gap depends on the order: in r²SCAN+U+rVV10 and on the same k-points, another state, with a net moment of 2.5 μB per formula unit, has a gap that is 0.09 eV narrower."]}, "run_times": {"this_property": ["r²SCAN+U+rVV10 single point with band energies, 7 runs (72 atoms, 60 k-points, spin-polarised): from 41 s (bands at 1 k-point) to 10 min (bands at 320 k-points) on 16 vCPUs, summing to 34 min.", "BoltzTraP2, band interpolation and Boltzmann transport (72 atoms, 12 bands, 307 irreducible k-points): 11 s on 4 vCPUs (Intel Xeon).", "Together these used 9.1 vCPU-hours."]}}